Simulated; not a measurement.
{"formula": "PtAl2", "space_group": "Fm-3m", "property": "surface energy and work function", "of": {"face": "(1 1 0)", "termination": "half a plane of PtAl2, with PtAl2 at 2.09 Å beneath it as cut"}, "method": {"name": "r²SCAN on a slab", "program": "dft", "known_error": "In our r²SCAN tests, work functions were 0.2 eV too low on average and up to 0.7 (37 faces of 16 crystals), and five elements' mean surface energies within 21% of measurement; compounds' are untested."}, "notes": ["The surface stress is rough: in our test on one face of a metal, it went from 0.8 to 1.9 N/m with the mesh and the thickness.", "The cut leaves half of one plane on each side, and a face that ends in a whole plane can have very different values.", "The cut breaks 20.3 Al–Al (2.95 Å) and 16.2 Pt–Al (2.56 Å) bonds per nm², for the two new faces together.", "The slab is bare and stoichiometric. A learned potential (PET-OMat) chose its cut and starting positions, from which r²SCAN relaxed it. A reconstruction may have been missed, and no other thickness was tried.", "The values leave out spin–orbit coupling."], "structure": {"cell": {"a": 5.904}, "sites": [["Pt", "4a", 0, 0, 0], ["Al", "8c", 0.25, 0.25, 0.25]], "relaxed_in": "r²SCAN", "starting_structure": "a measured one from the Crystallography Open Database", "slab": {"atoms": 42, "thickness_A": 14.6, "surface_cell": {"a": 4.17, "b": 11.81, "gamma": 90.0}}}, "values": {"surface_energy_J_per_m2": 1.54, "work_function_eV": 4.38, "tensile_surface_stress_averaged_over_directions_N_per_m": -0.5, "outer_atoms_move_out_from_slab_middle_A": {"Pt": -0.03, "Al": -0.15}}, "ground_state": {"method": "r²SCAN", "program": "dft", "energy_above_hull_meV_per_atom": 0, "magnetic_order": "none"}, "notes_on_the_results": {"notes": ["Another cut of this face gives 1.5 J/m²."]}, "run_times": {"this_property": ["The learned potential PET-OMat, first guess at the structure, which DFT may not use (3 atoms): 9 s on 4 vCPUs (AMD EPYC).", "The learned potential PET-OMat, screening and relaxations of candidate slabs, 3 runs (at most 112 atoms): from 26 s (1 face) to 93 s (7 faces) on 16 vCPUs (AMD EPYC), summing to 2.5 min.", "r²SCAN relaxation in a fixed cell, 5 runs (cell with vacuum): from 16 s (15 atoms, 81 k-points, 3 steps) to 3.3 min (42 atoms, 36 k-points, 5 steps) on 16 vCPUs (AMD EPYC), summing to 6.2 min.", "r²SCAN single point, 4 runs: from 20 s (3 atoms, 3,380 k-points) to 58 s (6 atoms, 2,200 k-points) on 4 vCPUs (Intel Xeon), summing to 2.4 min.", "r²SCAN single point, 5 runs: from 19 s (21 atoms, 130 k-points, cell with vacuum) to 55 s (42 atoms, 65 k-points, cell with vacuum) on 16 vCPUs, summing to 3.3 min.", "Together these used 3.4 vCPU-hours.", "These runs were for 5 cuts of its faces together."]}}